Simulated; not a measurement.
{"series": "the O 1s line of O that is bonded to two Hf and one W at an interface, from that of the orthorhombic Hf₀.₅Zr₀.₅O₂ there, by the stack", "what_changes": "the stack, and the atom's own place and strain", "about": "These values are gathered from the members' own records, and the series may have further members that aren't given here. A pair of members is compared in the methods that have both. The methods disagree on it if two put it in opposite orders, each by more than any stated margin, and it's otherwise too close to tell if one is within that margin. Signs are counted likewise. A percentage is null where the mean size is within the margin. Agreement between methods doesn't show that they're right.", "quantities": [{"quantity": "its shift, in eV", "methods_and_checks": ["XPS binding energies by ΔSCF in VASP 6.6.1, with plane waves to 420 eV and PAW potentials, in the meta-GGA r²SCAN, the meta-GGA LAK and the GGA PBEsol, each self-consistent. A binding energy is the total energy with one core electron taken from one atom, less the ground state's, with the atoms held. The valence electrons relax about the hole. The hole is spherical and has no spin, and the other core electrons are frozen, so there are no multiplets, spin–orbit splittings, satellites or widths. The structures were relaxed beforehand in our DFT code's r²SCAN. The runs have the one k-point (¼, ¼, 0), 0.2 eV of Gaussian smearing and no spin. The electron goes to the Fermi level, so the cell stays neutral. The hole's periodic images are removed by this study's own model of a Gaussian charge between grounded plates, with the oxide's calculated optical permittivity. The metal's electrons screen the hole, partly on its own atom, whose gain is counted in the bands within about 1 eV of the Fermi level. Holes are made only in the metal and within about 5.5 Å of it, since in so small a cell a further one and its images can pull the oxide's conduction band down to the Fermi level. Each binding energy is calculated as a difference from the same line in a gas, and put on an absolute scale by the measured O 1s at 539.9 eV in H₂O (as given in Huang, J. Chem. Theory Comput., 20, 7990, 2024). A shift uses no measured value. Against measurements, this study's HSE06 values (r²SCAN's at metals) were off on average by 0.32 eV (28.4%) in 55 shifts of atoms at interfaces or defects (with the right sign in 50 of the 51 of 0.3 eV or more), 0.33 eV (12.1%) in 16 shifts between layers (with the right sign in 16 of the 16 of 0.3 eV or more) and 0.42 eV (42% of a typical shift of 1 eV) in 38 lines counted from another element's or from a metal's Fermi level. Our marks are 25% with nine right signs in ten for each of the first two groups, and 0.5 eV for the third. By those, the first misses. Without GeO₂'s values, whose miss led us to change Ge's PAW file, the first group was 0.29 eV (26.6%) off, and the first misses. 49 more measured values have no calculated one. A measured peak's assignment to a bonding is itself often inferred, and some were measured on another shell, as Ga's and Ge's 3d. Of the shifts in the first two groups, O's 12 were 0.50 eV (32.1%) off. As a test of the frozen core, HSE06's shifts between gas molecules were set against all-electron ΔSCF in PySCF: O 1s was, on average over 15 shifts, 0.02 eV (1%) off. Each value is one atom's, in one small model, and atoms of one bonding differ by a few tenths of an eV in a glass. The core is frozen but for the hole."], "members": [{"member": "O256 in a stack of orthorhombic Hf₀.₅Zr₀.₅O₂ between W(001) electrodes with 6.0 more O per nm², 1.7 Å into the orthorhombic Hf₀.₅Zr₀.₅O₂ from the electrode's outer plane at interface 2", "note": "At a gate the oxide's mean line has the screening of up to three holes, which the metal screens unevenly, so it's uncertain by a few tenths of an eV.", "r²SCAN": -0.68, "LAK": -0.68, "PBEsol": -0.59}, {"member": "O84 in a stack of orthorhombic Hf₀.₅Zr₀.₅O₂ between W(001) electrodes, 2.1 Å into the orthorhombic Hf₀.₅Zr₀.₅O₂ from the electrode's outer plane at interface 1", "note": "At interface 2 the electrode has drawn O outwards, so that the oxide's outer layers there are rebuilt and have O vacancies of their own. At a gate the oxide's mean line has the screening of up to three holes, which the metal screens unevenly, so it's uncertain by a few tenths of an eV.", "r²SCAN": -0.19, "LAK": -0.22, "PBEsol": -0.11}], "agreement": {"margin": 0.1, "all methods": {"on_each_member's_sign": {"agree": 2, "disagree": 0}, "on_each_pair's_order": {"agree": 1, "disagree": 0}}, "LAK against r²SCAN": {"on_each_member's_sign": {"agree": 2, "disagree": 0}, "on_each_pair's_order": {"agree": 1, "disagree": 0}, "mean_difference": -0.015, "mean_absolute_difference_as_percent_of_the_mean_size": 3.4, "mean_absolute_difference_in_changes_between_members_as_percent_of_their_mean_size": 6.1}, "PBEsol against r²SCAN": {"on_each_member's_sign": {"agree": 2, "disagree": 0}, "on_each_pair's_order": {"agree": 1, "disagree": 0}, "mean_difference": 0.085, "mean_absolute_difference_as_percent_of_the_mean_size": 19.5, "mean_absolute_difference_in_changes_between_members_as_percent_of_their_mean_size": 2.0}}}]}